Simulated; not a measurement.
{"formula": "Li2O", "space_group": "Fm-3m", "property": "the gap's shift by zero-point motion and by warming, and its slope", "method": {"name": "the gap with temperature, starting from the crystal as relaxed in r²SCAN", "program": "VASP 6.6.1; our DFT code; the learned potential PET-OMAD; the learned potential PET-MAD", "settings": {"functional": "r2SCAN"}, "run_in": "r²SCAN", "by_quantity": ["band gap: r²SCAN's gap plus its shift to 300 K, by r²SCAN's harmonic phonons, and in part a learned potential's expansion of a structure that it relaxed and DFT didn't", "slope of the gap with temperature, zero-point shift of the gap: r²SCAN's harmonic phonons, and in part a learned potential's expansion of a structure that it relaxed and DFT didn't"], "in_general": "Second-order perturbation theory (Allen, Heine and Cardona, non-adiabatic) shifts the ground state's band edges by PBEsol's or r²SCAN's harmonic phonons, corrected for long polar waves. Thermal expansion comes from a learned potential, which relaxes the crystal itself, and its effect from the ground state's method. Anharmonicity, spin–orbit coupling and excitons are omitted. PBE's zero-point shifts mostly lie within 25% of measured ones (Miglio and others, 2020), and slopes are usually too gentle. A run that names no functional takes r²SCAN where the tool allows that for the crystal, and otherwise PBEsol. In our tests on 15 crystals, r²SCAN's zero-point shifts were 40% over measured ones at the median. PBEsol's shifts are ABINIT's or Quantum ESPRESSO 7.5's, with our own pseudopotentials. r²SCAN's are VASP's, from displaced supercells. Our scripts join the sums and work out α, the expansion, supercells' force constants and, outside ABINIT, the longest waves."}, "caution": "Some of these results are doubtful; see the notes after them.", "structure": {"cell": {"a": 4.573}, "sites": [["Li", "8c", 0.25, 0.25, 0.25], ["O", "4a", 0, 0, 0]], "relaxed_in": "r²SCAN", "starting_structure": "a measured one from the Crystallography Open Database"}, "values": {"zero-point_shift_of_the_gap_with_r²SCAN's_phonons_in_meV": -633, "shift_of_the_gap_at_300_K_from_the_static_crystal's_with_r²SCAN's_phonons_in_meV": -681, "change_of_the_gap_with_temperature_near_300_K_with_r²SCAN's_phonons_in_meV/K": -0.442, "change_of_the_gap_with_temperature_near_300_K_at_a_fixed_lattice_with_r²SCAN's_phonons_in_meV/K": -0.293, "zero-point_shift_of_the_gap_at_a_fixed_lattice_with_r²SCAN's_phonons_in_meV": -577, "shift_of_the_gap_at_300_K_at_a_fixed_lattice_with_r²SCAN's_phonons_in_meV": -604, "band_gap_at_300_K_with_r²SCAN's_phonons_in_eV": 5.09, "Fröhlich_coupling_α_of_the_more_strongly_coupled_carrier_with_r²SCAN's_phonons": 4.2}, "notes_on_the_results": {"notes": ["The gap with temperature, by the non-adiabatic theory of Allen, Heine and Cardona in VASP, with r²SCAN's electrons and harmonic phonons in the ground state's own cell. Between the ground state's band edges this calculation has a gap of 5.77 eV.", "At a fixed lattice, zero-point motion moves the valence edge (at Γ) by +357 meV and the conduction edge (at X) by −220, and so the gap by −577. At 300 K these are +375, −229 and −604 meV.", "For comparison, the long-range field of polar phonons alone would bind a hole by 385 meV (α = 4.2, with ⟨√m⟩² = 2.5 electron masses), and an electron by 176 meV (α = 1.9, with ⟨√m⟩² = 0.53 electron masses). That is Fröhlich's αħω, with ε∞ = 2.7, ε₀ = 6.7 and a mean polar phonon of 92 meV. The Born charges and ε∞ are by perturbation theory in our DFT code, with r²SCAN.", "The phonons' mean energy is 57 meV. The atoms' root mean square displacements along one axis at 0 and 300 K are, in pm: Li 7.5 and 9.3; O 5.4 and 7.2.", "The thermal expansion is by the quasi-harmonic approximation to first order, in the learned potential PET-OMAD, on a structure that the potential relaxed and DFT didn't. Put on the ground state's own cell, it changes the volume by +2.64% at 0 K and +3.66% at 300 K. In r²SCAN that moves the gap by −56 and −77 meV, with a slope of −0.148 meV/K near 300 K. A second learned potential, PET-MAD, gives its own expansion, likewise of a structure that it relaxed, by which the gap in r²SCAN moves by −47 and −62 meV, with a slope of −0.106 meV/K. Such potentials' expansions are typically 10 to 20% off measurement.", "In all, the gap lies −633 meV from the static crystal's at 0 K, and −681 meV at 300 K. Near 300 K it changes by −0.442 meV/K: −0.293 by vibrations and −0.148 by expansion. With r²SCAN's static gap of 5.77 eV, that leaves 5.09 eV at 300 K.", "The phonons were calculated in one supercell, of 81 atoms and with one wave vector for its electrons, and interpolated to a mesh of 36×36×36, with a correction for longer polar waves. Halving that mesh moves the shifts at 0 and 300 K by 2 and 8 meV, and the slope by 0.08 meV/K, so they are rough. The sum's broadening, of 20 meV, makes the polar phonons' part of the slope a tenth or two too steep."], "on_the_method": {"caveats": ["The phonons were calculated in one supercell, of 81 atoms and with one wave vector for its electrons, and interpolated to a mesh of 36×36×36, with a correction for longer polar waves. Halving that mesh moves the shifts at 0 and 300 K by 2 and 8 meV, and the slope by 0.08 meV/K, so they are rough.", "A second learned potential, PET-MAD, gives its own expansion, likewise of a structure that it relaxed, by which the gap in r²SCAN moves by −47 and −62 meV, with a slope of −0.106 meV/K. Such potentials' expansions are typically 10 to 20% off measurement."]}}, "run_times": {"this_calculation": ["Our DFT code, r²SCAN single point, 8 runs (3 atoms): from 1 s to 2 s (both of those: 12×12×12 k-mesh) on 4 vCPUs (Intel Xeon), summing to 11 s.", "Our DFT code, r²SCAN DFPT permittivity and Born charges with their ground state (3 atoms, 7×7×7 k-mesh): 1 s on 4 vCPUs (AMD EPYC).", "The learned potential PET-OMAD, relaxation, and quasi-harmonic phonons in supercells (3-atom unit cell): 32 s on 4 vCPUs (AMD EPYC).", "Our DFT code, r²SCAN single point with band energies, 7 runs (3 atoms, 7×7×7 k-mesh, bands at 47 k-points): 1 to 2 s each on 4 vCPUs (Intel Xeon), summing to 9 s.", "The learned potential PET-MAD, relaxation, and quasi-harmonic phonons in supercells (3-atom unit cell): 47 s on 4 vCPUs (AMD EPYC)."]}}